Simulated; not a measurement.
{"formula": "RhBr2Cl", "space_group": "Fddd", "property": "electric field gradients and quadrupole couplings", "method": {"name": "r²SCAN+rVV10", "program": "dft", "known_error": "In our tests on 74 crystals, 83 quadrupole couplings of various elements lay typically 10% from the measured ones, and within 25% four times in five, though small ones can be far off."}, "notes": ["The gradients are for atoms at rest. Vzz is the tensor's principal value of largest size. A coupling is the size of eQVzz/h, for the isotope's tabulated quadrupole moment Q (Stone, IAEA, INDC(NDS)-0833, 2021).", "The remaining notes are on the crystal's structure and ground state.", "In our tests on compounds of Rh, Ir, Pd, Pt or Au with oxygen or a halogen, the gap in r²SCAN+rVV10 was typically 30 to 50% narrower than HSE06's, which may itself be too wide."], "structure": {"origin_choice": 2, "cell": {"a": 7.282, "b": 10.23, "c": 21.11}, "sites": [["Rh", "16g", 0.125, 0.125, 0.0429], ["Br", "32h", 0.1173, 0.3676, 0.2112], ["Cl", "16e", 0.3459, 0.125, 0.125]], "relaxed_in": "r²SCAN+rVV10", "starting_structure": "a calculated one, made by putting other elements into a structure from the Materials Project or the Crystallography Open Database and relaxing it with the learned potential PET-OMat"}, "values": {"sites": {"Rh": {"Vzz_1e21_V_per_m2": -0.77, "asymmetry": 0.78}, "Br": {"Vzz_1e21_V_per_m2": -45.1, "asymmetry": 0.25, "isotope": "79Br", "quadrupole_coupling_size_MHz": 337, "highest_NQR_line_MHz": 170}, "Cl": {"Vzz_1e21_V_per_m2": -20.0, "asymmetry": 0.32, "Vzz_axis": "along b", "isotope": "35Cl", "quadrupole_coupling_size_MHz": 39.6, "highest_NQR_line_MHz": 20.1}}}, "ground_state": {"method": "r²SCAN+rVV10", "program": "dft", "energy_above_hull_meV_per_atom": 0, "magnetic_order": "none"}, "notes_on_the_results": {"notes": ["By Löwdin's projections, Cl's p orbital along the axis of Vzz holds 1.98 electrons, and the two across it 1.67 each on average. These counts move charge from anions to cations, so they compare only between sites with like neighbours, and to about 0.03 electron. In our tests such counts followed large changes of a gradient, but not always those of about 10%."]}, "run_times": {"this_property": ["r²SCAN+rVV10 single point with electric field gradients (16 atoms, 96 k-points): 25 s on 4 vCPUs (AMD EPYC).", "r²SCAN+rVV10 single point (16 atoms, 96 k-points): 38 s on 4 vCPUs (AMD EPYC).", "Together these used 4.2 vCPU-minutes."]}}